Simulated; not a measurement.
{"material": "amorphous Al₀.₈Sc₀.₂O₁.₅ on monolayer WSe₂", "family": "amorphous insulators on monolayer channels", "design": {"channel": "WSe2", "host": "Al", "guest": "Sc", "share": 0.2, "nitrogen": 0}, "what": "one periodic stack of amorphous Al₀.₈Sc₀.₂O₁.₅ and monolayer WSe₂, with two interfaces", "formula": "Al45Sc11W12H8O88Se24", "method": "A stack is periodic, with one perfect trigonal prismatic sheet of 12 formula units between the two faces of a film of the insulator. The film was melted and quenched alone by the learned potential PET-MAD, with every mass set to 25 u, and four hydrogens on each face, which extra anions balance (two H₂O in an oxide). Restraints kept it within 21 Å, the anions apart, and each hydrogen on an anion near its face. That potential, with D3's dispersion, laid the sheet on the film and set the stack's height. Then r²SCAN+rVV10 relaxed its atoms for up to about eight steps at Γ, and r²SCAN at one other k-point lined up the sheet and the film's middle by the potentials at their atoms. The insulator's edges are medians over 6 cells of the glass alone, which PET-MAD quenched and r²SCAN relaxed. They are from PBE0 with 1/ε∞ of exact exchange, in one snapshot of PET-MAD's zero-point and 300 K vibrations. The sheet is cut from the 2H crystal, as r²SCAN+rVV10 relaxes that. Its edges are the free sheet's in HSE06, each moved as spin–orbit coupling moves r²SCAN's. The code is our DFT code, but for the crystal, the spin–orbit shifts and the glass's ε∞, which are VASP's.", "check_against_measurements": {"summary": "This method failed its check, against 20 barriers for holes by photoemission on MoS₂ and WS₂ of one or more layers. A change of insulator was 1.31 eV off (root mean square), where 0.5 was allowed and predicting no change gives 1.28. The values were 1.0 eV off, and the worst, one each of TiO₂ and ZnO, 2.5 eV. Three changes of channel on silica were 0.95 eV off, against 0.57. Six conduction edges by internal photoemission were from 0.4 eV too low to 1.4 eV too high. These figures are from before hydrogen was tethered to the anions in the melt. The channel's gap, which the barrier for electrons subtracts, is unchecked, as are the density, the permittivity and the bonds.", "properties": {}}, "caveats": ["The barriers rest on the dipoles of the film's faces, which the potential and the assumed amount of hydrogen set, and the standard errors leave that out. The potential feels no long-range field, and nothing keeps a film unpolarised. So a stack's barriers are for the film's middle, between faces whose own can differ by 2 eV. An insulator that is grown on a sheet may meet it quite differently, and its screening of the sheet's gap isn't included.", "A stack has a gap if r²SCAN gives it over 0.3 eV at its one k-point. The others are averaged in, and the mean is unsound if they are the majority.", "By our own rule, a cell is partly crystallised if its cations' strongest Bragg peak is over half a perfect crystal's. Glassy ones have 0.15 to 0.4 of it, and some lie between.", "The hybrid's gaps of these glasses can miss those of real films by about 2 eV either way. Silica's is 9.9 eV against a measured 8.9 (Afanas'ev and Stesmans, 2000).", "The quick quench leaves defects in some films, such as molecules of water, or silicon with under four anions."], "this_stack": {"electron_barrier_ev": 2.112, "hole_barrier_ev": 3.105, "r2scan_gap_at_one_k_point_ev": 2.309}, "mean_of_all_stacks": {"electron_barrier_ev": 1.637, "hole_barrier_ev": 3.582, "percent_with_a_gap": 100.0}, "partly_crystallised": false, "strongest_bragg_peak_of_the_cations": 0.21, "closest_pair_across_without_hydrogen": {"atoms": "Se–O", "angstrom": 2.96}, "hydrogens_on_no_anion": 0, "oxygens_with_two_or_more_hydrogens": 1, "quench_ps": 14.4, "structure_from_learned_potential": {"lattice_angstrom": [[11.424, 0.0, 0.0], [-5.712, 9.894, 0.0], [0.0, 0.0, 25.293]], "sites_fractional": [["W", 0.1479, 0.6561, 0.0651], ["Se", 0.8145, 0.3221, 0.9995], ["Se", 0.8144, 0.3233, 0.1316], ["W", 0.315, 0.9902, 0.0659], ["Se", 0.9811, 0.6561, 0.9992], ["Se", 0.9781, 0.6557, 0.1287], ["W", 0.1471, 0.1556, 0.0666], ["Se", 0.8135, 0.823, 0.9995], ["Se", 0.8155, 0.8238, 0.1315], ["W", 0.3143, 0.4898, 0.0668], ["Se", 0.9816, 0.1562, 0.0005], ["Se", 0.9804, 0.1562, 0.1319], ["W", 0.4822, 0.8232, 0.0662], ["Se", 0.1489, 0.4892, 0.0001], ["Se", 0.1469, 0.4904, 0.1317], ["W", 0.4826, 0.3235, 0.0666], ["Se", 0.1493, 0.9914, 0.9999], ["Se", 0.1472, 0.9883, 0.1315], ["W", 0.6487, 0.6564, 0.0662], ["Se", 0.3146, 0.3227, 0.0019], ["Se", 0.3147, 0.3225, 0.1323], ["W", 0.8142, 0.9895, 0.0659], ["Se", 0.4811, 0.6551, 0.0012], ["Se", 0.4821, 0.6567, 0.1321], ["W", 0.6482, 0.1563, 0.066], ["Se", 0.3159, 0.8235, 0.0], ["Se", 0.3146, 0.823, 0.1309], ["W", 0.8128, 0.488, 0.065], ["Se", 0.4819, 0.1575, 0.0003], ["Se", 0.4814, 0.156, 0.1319], ["W", 0.9809, 0.8242, 0.0647], ["Se", 0.6474, 0.4895, 0.0004], ["Se", 0.6489, 0.4899, 0.1321], ["W", 0.9809, 0.323, 0.0659], ["Se", 0.6477, 0.9893, 0.0001], ["Se", 0.6484, 0.99, 0.1319], ["Sc", 0.3849, 0.267, 0.5628], ["Sc", 0.1962, 0.2208, 0.8082], ["Al", 0.5504, 0.2595, 0.6703], ["Al", 0.437, 0.1986, 0.411], ["O", 0.3856, 0.4412, 0.5645], ["O", 0.6261, 0.8686, 0.4557], ["O", 0.4132, 0.4435, 0.6846], ["O", 0.2672, 0.2018, 0.6272], ["Al", 0.5922, 0.9844, 0.4191], ["Sc", 0.6452, 0.893, 0.5407], ["Al", 0.5553, 0.7797, 0.7082], ["Al", 0.7059, 0.4286, 0.5788], ["O", 0.942, 0.7401, 0.8269], ["O", 0.4714, 0.7073, 0.8722], ["Al", 0.8814, 0.2608, 0.3726], ["O", 0.5519, 0.9341, 0.7173], ["O", 0.7674, 0.7098, 0.4683], ["O", 0.7748, 0.0748, 0.3894], ["O", 0.6231, 0.0546, 0.5262], ["O", 0.1082, 0.6996, 0.2293], ["O", 0.2373, 0.697, 0.6915], ["O", 0.517, 0.5192, 0.2933], ["Sc", 0.8888, 0.107, 0.6554], ["Al", 0.2046, 0.8132, 0.6575], ["Sc", 0.5314, 0.5588, 0.6206], ["Al", 0.323, 0.6864, 0.6225], ["Sc", 0.0124, 0.0331, 0.5318], ["Al", 0.8581, 0.7063, 0.3675], ["Al", 0.5422, 0.4607, 0.8361], ["O", 0.551, 0.3615, 0.6176], ["O", 0.9731, 0.0248, 0.823], ["O", 0.853, 0.5105, 0.6182], ["O", 0.2099, 0.0347, 0.8013], ["O", 0.668, 0.5231, 0.5372], ["O", 0.9296, 0.7294, 0.5404], ["Sc", 0.123, 0.5324, 0.3478], ["Al", 0.3805, 0.4953, 0.7462], ["Al", 0.409, 0.8649, 0.3157], ["Al", 0.7949, 0.6181, 0.7957], ["O", 0.5007, 0.2813, 0.4754], ["O", 0.1778, 0.2593, 0.4162], ["O", 0.0637, 0.5039, 0.5162], ["O", 0.1472, 0.7075, 0.5894], ["O", 0.9908, 0.4816, 0.2734], ["O", 0.5797, 0.1416, 0.6382], ["Al", 0.1193, 0.3277, 0.4672], ["O", 0.9726, 0.9891, 0.6433], ["O", 0.2364, 0.9779, 0.6835], ["Al", 0.5712, 0.4197, 0.3375], ["O", 0.5213, 0.5736, 0.4651], ["O", 0.2644, 0.0673, 0.3893], ["O", 0.4745, 0.698, 0.6503], ["O", 0.2844, 0.4841, 0.3512], ["O", 0.0244, 0.7622, 0.6563], ["O", 0.463, 0.1984, 0.7325], ["O", 0.2134, 0.7599, 0.3284], ["Al", 0.6767, 0.0414, 0.7657], ["O", 0.4314, 0.8778, 0.3858], ["Al", 0.1285, 0.0827, 0.4253], ["O", 0.1434, 0.617, 0.4205], ["O", 0.7744, 0.2586, 0.3199], ["O", 0.8202, 0.6164, 0.7271], ["O", 0.1621, 0.2594, 0.8775], ["O", 0.4045, 0.095, 0.5447], ["O", 0.373, 0.8687, 0.6256], ["O", 0.7853, 0.8153, 0.3767], ["Sc", 0.6405, 0.4806, 0.4583], ["Al", 0.5312, 0.9738, 0.6514], ["Al", 0.1428, 0.028, 0.6388], ["O", 0.6755, 0.9898, 0.6174], ["O", 0.0333, 0.0451, 0.3601], ["O", 0.7002, 0.3534, 0.7063], ["O", 0.7379, 0.6767, 0.6201], ["Al", 0.6453, 0.7341, 0.4282], ["O", 0.4523, 0.3844, 0.3934], ["Al", 0.196, 0.6722, 0.5269], ["O", 0.6512, 0.1604, 0.7936], ["Sc", 0.0573, 0.3613, 0.5833], ["O", 0.0755, 0.2605, 0.6479], ["O", 0.2089, 0.1904, 0.7283], ["O", 0.9236, 0.6566, 0.3119], ["Sc", 0.8639, 0.7866, 0.6792], ["O", 0.5239, 0.2436, 0.3516], ["Al", 0.9161, 0.6982, 0.4721], ["Al", 0.3927, 0.496, 0.4142], ["O", 0.9711, 0.3202, 0.4392], ["O", 0.2795, 0.4816, 0.4679], ["Al", 0.235, 0.3078, 0.676], ["O", 0.8677, 0.2354, 0.602], ["O", 0.9786, 0.4709, 0.7098], ["O", 0.8552, 0.5242, 0.4659], ["O", 0.713, 0.5429, 0.3774], ["O", 0.3451, 0.6757, 0.5476], ["O", 0.1401, 0.9377, 0.2826], ["O", 0.6869, 0.2866, 0.5467], ["O", 0.2473, 0.234, 0.3046], ["Al", 0.8741, 0.9895, 0.3933], ["O", 0.005, 0.774, 0.4125], ["Al", 0.4408, 0.614, 0.3186], ["Al", 0.6986, 0.1562, 0.5842], ["O", 0.6568, 0.6388, 0.8228], ["O", 0.6926, 0.9134, 0.8044], ["Al", 0.9807, 0.4818, 0.4502], ["Al", 0.629, 0.2857, 0.7692], ["Al", 0.4148, 0.5735, 0.5196], ["Al", 0.1414, 0.518, 0.6968], ["Al", 0.0355, 0.9031, 0.8044], ["Al", 0.8394, 0.4537, 0.3137], ["O", 0.4173, 0.7307, 0.2862], ["O", 0.4944, 0.3979, 0.8986], ["Al", 0.1806, 0.0689, 0.3238], ["Al", 0.1763, 0.2987, 0.3465], ["O", 0.1345, 0.9605, 0.5765], ["O", 0.9243, 0.4512, 0.3749], ["O", 0.6741, 0.3935, 0.2854], ["O", 0.5769, 0.6938, 0.5524], ["Al", 0.9806, 0.6752, 0.596], ["Al", 0.0896, 0.7737, 0.2901], ["O", 0.5381, 0.1041, 0.4366], ["Al", 0.7499, 0.7115, 0.5474], ["O", 0.9611, 0.0207, 0.4542], ["Al", 0.2431, 0.9714, 0.5263], ["O", 0.0341, 0.3145, 0.3358], ["O", 0.3917, 0.398, 0.7986], ["Al", 0.2857, 0.09, 0.7374], ["O", 0.2227, 0.8244, 0.4924], ["Al", 0.5533, 0.1601, 0.504], ["O", 0.7243, 0.8254, 0.7134], ["O", 0.8372, 0.0921, 0.7342], ["Al", 0.5788, 0.7407, 0.8205], ["O", 0.5003, 0.0282, 0.2899], ["O", 0.8202, 0.8993, 0.5462], ["Al", 0.8544, 0.5013, 0.6915], ["Al", 0.605, 0.1989, 0.3044], ["O", 0.0829, 0.2415, 0.5286], ["O", 0.1897, 0.0662, 0.4877], ["O", 0.4767, 0.6687, 0.7621], ["Al", 0.8407, 0.9502, 0.7626], ["Sc", 0.2238, 0.8136, 0.4099], ["O", 0.6696, 0.431, 0.8079], ["O", 0.5135, 0.6566, 0.3801], ["O", 0.1944, 0.5114, 0.629], ["O", 0.2094, 0.4296, 0.732], ["O", 0.9619, 0.9043, 0.7445], ["H", 0.1914, 0.7368, 0.2088], ["H", 0.9811, 0.3937, 0.2664], ["H", 0.519, 0.4982, 0.2566], ["H", 0.0657, 0.5979, 0.2375], ["H", 0.4933, 0.7005, 0.9083], ["H", 0.3999, 0.3623, 0.9059], ["H", 0.1375, 0.2906, 0.9083], ["H", 0.9508, 0.0453, 0.8572]]}, "structure_after_r2scan": {"lattice_angstrom": [[11.424, 0.0, 0.0], [-5.712, 9.894, 0.0], [0.0, 0.0, 25.293]], "sites_fractional": [["W", 0.1226, 0.6801, 0.0665], ["Se", 0.7893, 0.3464, 0.0008], ["Se", 0.79, 0.3471, 0.133], ["W", 0.2901, 0.0149, 0.0669], ["Se", 0.9561, 0.6801, 0.0003], ["Se", 0.9545, 0.6809, 0.1315], ["W", 0.1233, 0.18, 0.067], ["Se", 0.7891, 0.8471, 0.0007], ["Se", 0.7915, 0.8481, 0.1331], ["W", 0.2902, 0.5135, 0.0673], ["Se", 0.9567, 0.1801, 0.0008], ["Se", 0.9568, 0.1804, 0.133], ["W", 0.4582, 0.8477, 0.0673], ["Se", 0.1236, 0.5134, 0.0008], ["Se", 0.1228, 0.513, 0.1325], ["W", 0.4576, 0.3476, 0.0673], ["Se", 0.1242, 0.0148, 0.0003], ["Se", 0.1229, 0.0135, 0.133], ["W", 0.6243, 0.6806, 0.0676], ["Se", 0.2906, 0.3473, 0.0015], ["Se", 0.29, 0.3466, 0.1333], ["W", 0.7899, 0.014, 0.067], ["Se", 0.4575, 0.6803, 0.0021], ["Se", 0.457, 0.6802, 0.1335], ["W", 0.623, 0.1799, 0.0672], ["Se", 0.2909, 0.8477, 0.0011], ["Se", 0.2912, 0.8482, 0.132], ["W", 0.7893, 0.5134, 0.0667], ["Se", 0.4571, 0.1811, 0.001], ["Se", 0.4568, 0.1805, 0.1334], ["W", 0.9569, 0.8481, 0.0662], ["Se", 0.6237, 0.5148, 0.0013], ["Se", 0.6239, 0.5137, 0.1337], ["W", 0.9563, 0.3465, 0.0668], ["Se", 0.6234, 0.0138, 0.0008], ["Se", 0.6241, 0.0141, 0.1335], ["Sc", 0.3904, 0.2596, 0.5644], ["Sc", 0.2048, 0.2148, 0.8088], ["Al", 0.5566, 0.2536, 0.671], ["Al", 0.4405, 0.1954, 0.4101], ["O", 0.3929, 0.4346, 0.5641], ["O", 0.6299, 0.8619, 0.4555], ["O", 0.4201, 0.4373, 0.6846], ["O", 0.2739, 0.1968, 0.6285], ["Al", 0.5968, 0.978, 0.4184], ["Sc", 0.6498, 0.8861, 0.5404], ["Al", 0.5634, 0.7744, 0.7081], ["Al", 0.712, 0.4225, 0.5791], ["O", 0.9479, 0.7331, 0.8278], ["O", 0.471, 0.6904, 0.87], ["Al", 0.8867, 0.2544, 0.3724], ["O", 0.5597, 0.9286, 0.7174], ["O", 0.7738, 0.7048, 0.4688], ["O", 0.7795, 0.0681, 0.3888], ["O", 0.626, 0.0474, 0.5265], ["O", 0.1041, 0.6903, 0.2283], ["O", 0.2435, 0.6912, 0.6911], ["O", 0.5231, 0.5133, 0.2931], ["Sc", 0.8935, 0.0995, 0.6552], ["Al", 0.2122, 0.8087, 0.6575], ["Sc", 0.5378, 0.5532, 0.6205], ["Al", 0.3296, 0.6811, 0.6227], ["Sc", 0.0182, 0.0261, 0.5304], ["Al", 0.8629, 0.6994, 0.3675], ["Al", 0.5483, 0.4526, 0.8367], ["O", 0.558, 0.3557, 0.6182], ["O", 0.981, 0.0192, 0.8238], ["O", 0.8588, 0.5055, 0.6187], ["O", 0.2169, 0.0282, 0.802], ["O", 0.6751, 0.5182, 0.5378], ["O", 0.9371, 0.7251, 0.5407], ["Sc", 0.1281, 0.5257, 0.3471], ["Al", 0.388, 0.4894, 0.7463], ["Al", 0.4134, 0.859, 0.3149], ["Al", 0.8014, 0.6109, 0.7964], ["O", 0.5069, 0.2763, 0.4746], ["O", 0.181, 0.2504, 0.4156], ["O", 0.071, 0.4978, 0.5159], ["O", 0.1543, 0.7011, 0.5892], ["O", 0.996, 0.4738, 0.2735], ["O", 0.5863, 0.1364, 0.6383], ["Al", 0.125, 0.3205, 0.4666], ["O", 0.9787, 0.9823, 0.6446], ["O", 0.2426, 0.9726, 0.6838], ["Al", 0.577, 0.4141, 0.3372], ["O", 0.5281, 0.567, 0.4647], ["O", 0.2693, 0.0611, 0.3877], ["O", 0.4822, 0.6938, 0.6499], ["O", 0.2906, 0.4787, 0.3509], ["O", 0.0323, 0.7581, 0.6558], ["O", 0.469, 0.1922, 0.7331], ["O", 0.217, 0.7533, 0.3277], ["Al", 0.6839, 0.0348, 0.7664], ["O", 0.4358, 0.8712, 0.3851], ["Al", 0.1311, 0.0729, 0.4238], ["O", 0.1495, 0.6106, 0.4196], ["O", 0.7796, 0.2524, 0.3198], ["O", 0.8279, 0.6096, 0.7277], ["O", 0.1574, 0.2672, 0.873], ["O", 0.4091, 0.0899, 0.5437], ["O", 0.3801, 0.8637, 0.6255], ["O", 0.7896, 0.8078, 0.3765], ["Sc", 0.6479, 0.4751, 0.4588], ["Al", 0.5382, 0.9684, 0.6516], ["Al", 0.1487, 0.0229, 0.6391], ["O", 0.6818, 0.9844, 0.6174], ["O", 0.0367, 0.0342, 0.3592], ["O", 0.7065, 0.3463, 0.7069], ["O", 0.7435, 0.6717, 0.6204], ["Al", 0.6512, 0.7281, 0.4281], ["O", 0.4547, 0.3766, 0.3925], ["Al", 0.203, 0.6658, 0.5268], ["O", 0.6584, 0.1541, 0.7942], ["Sc", 0.0648, 0.3543, 0.5833], ["O", 0.081, 0.2536, 0.6479], ["O", 0.2151, 0.1847, 0.7292], ["O", 0.9282, 0.6494, 0.3123], ["Sc", 0.8713, 0.7806, 0.6796], ["O", 0.531, 0.2388, 0.3518], ["Al", 0.9232, 0.6938, 0.4723], ["Al", 0.3992, 0.4909, 0.4136], ["O", 0.9771, 0.3141, 0.4391], ["O", 0.2856, 0.4744, 0.4675], ["Al", 0.2403, 0.3026, 0.6769], ["O", 0.874, 0.2287, 0.6012], ["O", 0.9856, 0.4635, 0.7091], ["O", 0.8631, 0.5199, 0.4663], ["O", 0.7168, 0.5372, 0.3782], ["O", 0.3525, 0.6697, 0.5474], ["O", 0.1446, 0.9308, 0.281], ["O", 0.6919, 0.2807, 0.5464], ["O", 0.25, 0.227, 0.3037], ["Al", 0.8783, 0.9823, 0.3923], ["O", 0.0105, 0.7683, 0.4124], ["Al", 0.4474, 0.609, 0.3181], ["Al", 0.7044, 0.1503, 0.5838], ["O", 0.6627, 0.6308, 0.8231], ["O", 0.6994, 0.9064, 0.805], ["Al", 0.9872, 0.4761, 0.4499], ["Al", 0.6351, 0.2788, 0.7699], ["Al", 0.421, 0.5666, 0.5192], ["Al", 0.149, 0.5123, 0.6966], ["Al", 0.0423, 0.8967, 0.8057], ["Al", 0.845, 0.4463, 0.3132], ["O", 0.4225, 0.725, 0.286], ["O", 0.4959, 0.3776, 0.8973], ["Al", 0.1845, 0.0619, 0.3222], ["Al", 0.183, 0.2938, 0.3462], ["O", 0.1425, 0.959, 0.5763], ["O", 0.9296, 0.4452, 0.3749], ["O", 0.6803, 0.3885, 0.2854], ["O", 0.5833, 0.6873, 0.5519], ["Al", 0.9877, 0.669, 0.596], ["Al", 0.0927, 0.7667, 0.2894], ["O", 0.5443, 0.0979, 0.4363], ["Al", 0.7572, 0.7067, 0.5476], ["O", 0.9646, 0.0146, 0.4533], ["Al", 0.248, 0.964, 0.5258], ["O", 0.0401, 0.3084, 0.3362], ["O", 0.399, 0.392, 0.7985], ["Al", 0.2916, 0.0835, 0.7381], ["O", 0.2287, 0.8168, 0.4921], ["Al", 0.5586, 0.1542, 0.5032], ["O", 0.7323, 0.8201, 0.7136], ["O", 0.8437, 0.0852, 0.7345], ["Al", 0.5854, 0.7331, 0.8204], ["O", 0.5045, 0.023, 0.2897], ["O", 0.8261, 0.8938, 0.5468], ["Al", 0.8607, 0.494, 0.692], ["Al", 0.6105, 0.1935, 0.3043], ["O", 0.0912, 0.2349, 0.5281], ["O", 0.1902, 0.0511, 0.4855], ["O", 0.4851, 0.6627, 0.7615], ["Al", 0.8487, 0.9445, 0.7633], ["Sc", 0.2294, 0.8081, 0.4093], ["O", 0.6771, 0.4241, 0.8087], ["O", 0.5192, 0.6509, 0.3799], ["O", 0.2031, 0.5054, 0.629], ["O", 0.2171, 0.424, 0.7315], ["O", 0.9691, 0.8975, 0.7455], ["H", 0.186, 0.7298, 0.207], ["H", 0.9856, 0.386, 0.2657], ["H", 0.5391, 0.5044, 0.2563], ["H", 0.0653, 0.5896, 0.236], ["H", 0.4888, 0.713, 0.9067], ["H", 0.4079, 0.3596, 0.9084], ["H", 0.1512, 0.338, 0.891], ["H", 0.9592, 0.0427, 0.8576]]}, "definitions": "The barrier for holes is the channel's valence edge less the insulator's, and that for electrons is the insulator's conduction edge less the channel's. By our own rule, the glass's valence edge passes over one filled level for every 20 anions, which in oxides usually puts it 0.2 to 0.7 eV under the highest, and with nitrogen can put it further. Its conduction edge passes over up to as many empty levels that are spread over fewer than ten atoms.", "run_times": ["r²SCAN and HSE06 on the channel in our DFT code, 2 runs (3 to 12 atoms): 24 to 45 s each on 16 vCPUs (AMD EPYC, Intel Xeon).", "melt, quench and vibrations of the glass with PET-MAD, 6 runs (125 atoms): 2,991 to 3,122 s each on 4 vCPUs (AMD EPYC).", "r²SCAN relaxation of the glass in our DFT code, 6 runs (125 atoms): 108 to 453 s each on 16 vCPUs (AMD EPYC, Intel Xeon).", "levels of the glass in our DFT code, once with HSE06 and twice with dielectric-dependent PBE0, 6 runs (125 atoms): 178 to 411 s each on 16 vCPUs (AMD EPYC, Intel Xeon).", "melt and quench of the film with PET-MAD, 16 runs (152 atoms): 2,308 to 3,425 s each on 4 vCPUs (AMD EPYC).", "relaxation of the sheet on the film with PET-MAD and D3, 16 runs (188 atoms): 581 to 938 s each on 4 vCPUs (AMD EPYC).", "r²SCAN+rVV10 relaxation of the stack in our DFT code, 16 runs (188 atoms): 78 to 265 s each on 16 vCPUs (AMD EPYC, Intel Xeon)."]}